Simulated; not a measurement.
{"formula": "Mg2SeS", "space_group": "I-42d", "property": "Seebeck coefficient against doping and temperature", "of": {"carriers": "holes"}, "method": {"name": "Boltzmann equation at a constant relaxation time, on r²SCAN's bands with spin–orbit coupling", "program": "The DFT code and BoltzTraP2 26.3.1", "known_error": "In our only tests with gaps over 1 eV in r²SCAN, on three oxides and TiCoSb, whose gaps reach 2.2 eV, it fell short of all 14 measured coefficients, typically by a third."}, "notes": ["BoltzTraP2 interpolated the bands from 90 k-points that symmetry leaves distinct, and misses further points near the edges by about 1 meV.", "Each mass is that of one parabolic band with as many holes and the same conductivity or Seebeck coefficient.", "The values without an axis are for grains of all orientations side by side.", "While one sign of carrier conducts, the coefficient depends on how the relaxation time changes with energy, and not on its length. The second set of values has scattering in proportion to the density of states, which in doped crystals missed measurements by more, nearly always falling short, and sometimes had the wrong sign.", "Doping only moves the Fermi level in the static crystal's bands, which is crude at 10²¹ per cm³. Phonon drag and polarons are left out, and whether the crystal can be so doped or so heated isn't calculated.", "The remaining notes are on the crystal's structure and ground state.", "The gap in r²SCAN is typically 20 to 30% too narrow, by our tests."], "caution": "Some of these results are doubtful; see the notes after them.", "values": {"net_doping_per_cm3": [1e+18, 1e+19, 1e+20, 1e+21], "seebeck_coefficient_microvolt_per_K": {"300 K": [642, 446, 263, 114], "600 K": [758, 560, 364, 180], "900 K": [810, 612, 415, 222]}, "seebeck_coefficient_with_scattering_by_density_of_states_microvolt_per_K": {"300 K": [501, 307, 143, 55], "600 K": [654, 456, 265, 110], "900 K": [733, 534, 339, 162]}, "seebeck_coefficient_by_axis_microvolt_per_K": {"a": {"300 K": [651, 454, 267, 110], "600 K": [753, 555, 358, 171], "900 K": [803, 605, 407, 215]}, "c": {"300 K": [629, 434, 257, 121], "600 K": [766, 568, 373, 192], "900 K": [820, 622, 424, 232]}}, "conductivity_over_relaxation_time_1e18_per_ohm_m_s": {"300 K": [0.014, 0.14, 1.3, 12], "600 K": [0.011, 0.11, 1.1, 10], "900 K": [0.0091, 0.091, 0.9, 8.5]}, "conductivity_over_relaxation_time_by_axis_1e18_per_ohm_m_s": {"a": {"300 K": [0.012, 0.12, 1.2, 11], "600 K": [0.0099, 0.099, 0.98, 8.9], "900 K": [0.0079, 0.079, 0.78, 7.2]}, "c": {"300 K": [0.017, 0.17, 1.5, 14], "600 K": [0.013, 0.13, 1.3, 12], "900 K": [0.011, 0.11, 1.1, 11]}}, "fermi_level_below_the_valence_band_top_eV": {"300 K": [-0.11, -0.05, 0.01, 0.11], "600 K": [-0.31, -0.19, -0.07, 0.07], "900 K": [-0.53, -0.35, -0.17, 0.02]}, "conductivity_mass_in_electron_masses": {"300 K": [2.0, 2.0, 2.1, 2.4], "600 K": [2.5, 2.5, 2.6, 2.8], "900 K": [3.1, 3.1, 3.1, 3.3]}, "seebeck_mass_in_electron_masses": {"300 K": [3.2, 3.2, 3.5, 4.2], "600 K": [3.9, 3.9, 3.9, 4.0], "900 K": [3.9, 3.9, 3.9, 3.9]}, "highest_power_factor_over_relaxation_time_1e10_W_per_m_K2_s": {"300 K": 16, "600 K": 32, "900 K": 42}, "doping_at_that_power_factor_per_cm3": {"300 K": 8e+20, "600 K": 1e+21, "900 K": 1e+21}, "seebeck_coefficient_at_that_power_factor_microvolt_per_K": {"300 K": 127, "600 K": 180, "900 K": 222}, "gap_of_these_bands_eV": 3.57}, "structure": {"cell": {"a": 5.806, "c": 11.587}, "sites": [["Mg", "8d", 0.266, 0.25, 0.125], ["Se", "4a", 0, 0, 0], ["S", "4b", 0, 0, 0.5]], "relaxed_in": "r²SCAN", "starting_structure": "a calculated one from the Alexandria database"}, "ground_state": {"method": "r²SCAN", "program": "dft", "energy_above_hull_meV_per_atom": 22, "magnetic_order": "none"}, "notes_on_the_results": {"notes": ["The bands have a gap of 3.57 eV, against a gap of 3.64 eV without spin–orbit coupling.", "Within 0.3 eV of their top, the valence bands have maxima at Γ (one valley), at Γ (one valley, 0.05 eV lower), at Γ (one valley, 0.29 eV lower) and at the zone-boundary point k = (0.5, 0.5, 0) (2 valleys, 0.29 eV lower). Here k is in the reciprocal axes of the conventional cell. Valleys with a barrier of under 15 meV between them count as one.", "The highest power factor is sought among the dopings of 10¹⁷ to 10²¹ per cm³ that give the coefficient the carriers' own sign, and leave the Fermi level within 0.5 eV of the gap. At 600 and 900 K it is still rising at one of those limits."]}, "run_times": {"this_property": ["r²SCAN+SOC single point with band energies, 3 runs (8 atoms, 75 k-points): from 6 s (bands at 16 k-points) to 10 s (bands at 75 k-points) on 16 vCPUs (AMD EPYC), summing to 26 s.", "BoltzTraP2, band interpolation and Boltzmann transport (8 atoms, 20 bands, 90 irreducible k-points): 8 s on 4 vCPUs (Intel Xeon).", "BoltzTraP2, band interpolation and search for valleys (8 atoms, 20 bands, 90 irreducible k-points): 3 s on 4 vCPUs (Intel Xeon).", "Together these used 7.7 vCPU-minutes."]}}